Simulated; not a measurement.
{"formula": "Mg2ZnGa2", "space_group": "Amm2", "property": "orbital make-up of the electronic states", "method": {"name": "r²SCAN, with Löwdin's projections of the states", "program": "our DFT code", "known_error": "In our tests on 61 crystals, our DFT code and VASP agreed within 0.05 eV on a centre and 1 point on a share nine times in ten, but another choice of orbitals often changes a share by 10 to 60% of itself, and typically moves a centre by 0.1 eV, or by 0.3 for an early metal's d and 0.7 for a metal's p."}, "notes": ["Our DFT code projects the states on free atoms' orbitals, made orthogonal by Löwdin's method, and our own script averages over energy, so counts and shares are approximate.", "A shell's centre is the mean energy of the middle 80% of its filled states, over all its element's atoms, and its marks are the means around their 10% and 90% points. Its count includes its share of the bonds, so a formally empty shell has one too.", "In our tests against measurement (in arXiv:1505.05245 and arXiv:2007.11150), r²SCAN put the d states of Zn and Cd 1.6 to 3.2 eV too high.", "Energies are from the Fermi level, and states are counted down to −17 eV. A shell may have gaps between its marks, so its centre is a mean and needn't be a level. Weight in a distant band can pull a mark far out, and the centre too.", "Densities of states are of both spins, and are converged to about 5%, except beside narrow peaks and in dips. Those at the Fermi level are averaged over about 0.1 eV, so beside a steep edge they take in its tail.", "The rest of the states lies in shells that aren't named, such as most elements' outer s, or in no orbital, as between the atoms. Most metals' empty p shells aren't projected on, so their neighbours' counts and shares take in part of that weight."], "values": {"filled_shells": {"Zn 3d": {"electrons_per_atom": 10.0, "centre_eV": -7.89, "lower_mark_eV": -8.1, "upper_mark_eV": -7.6}, "Ga 4s": {"electrons_per_atom": 1.5, "centre_eV": -6.3, "lower_mark_eV": -9.4, "upper_mark_eV": -1.6}, "Ga 4p": {"electrons_per_atom": 3.0, "centre_eV": -3.29, "lower_mark_eV": -7.4, "upper_mark_eV": -0.7}}, "states_at_the_fermi_level_per_eV_per_atom": 0.3, "mean_states_per_eV_per_atom_in_ranges_from_the_fermi_level": {"−1.5 to 0 eV": 0.32, "−0.3 to 0 eV": 0.3, "0 to 0.3 eV": 0.32, "0 to 1.5 eV": 0.33}, "shares_at_the_fermi_level_percent": {"Ga 4p": 53, "Ga 4s": 10, "Zn 3d": 1, "the rest": 36}, "states_at_the_fermi_level_per_eV_per_atom_of_its_element": {"Zn 3d": 0.009, "Ga 4s": 0.077, "Ga 4p": 0.4}}, "structure": {"cell": {"a": 3.146, "b": 4.215, "c": 13.464}, "sites": [["Mg", "2a", 0, 0, 0], ["Mg", "2a", 0, 0, 0.2252], ["Zn", "2b", 0.5, 0, 0.4145], ["Ga", "2b", 0.5, 0, 0.6101], ["Ga", "2b", 0.5, 0, 0.8121]], "relaxed_in": "r²SCAN", "starting_structure": "a calculated one from the Alexandria database"}, "ground_state": {"method": "r²SCAN", "program": "our DFT code", "energy_above_hull_meV_per_atom": 63, "magnetic_order": "none"}, "notes_on_the_results": {"notes": ["Within 1.5 eV of the Fermi level the density of states, per eV and atom and averaged over about 0.1 eV, is highest (0.35) at the upper end of that range. Within 1.5 eV of the Fermi level it is lowest (0.29) at −0.05 eV."]}, "run_times": {"this_property": ["Our DFT code, r²SCAN single point with density of states (5 atoms, 891 k-points, 5,376-point k-mesh for the density of states): 20 s on 16 vCPUs (AMD EPYC)."]}}